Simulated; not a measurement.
{"formula": "AgBi2Se3Cl", "space_group": "P2_1/m", "property": "electric field gradients and quadrupole couplings", "method": {"name": "r²SCAN+rVV10", "program": "dft", "known_error": "In our tests on 74 crystals, 83 quadrupole couplings of various elements lay typically 10% from the measured ones, and within 25% four times in five, though small ones can be far off."}, "notes": ["The gradients are for atoms at rest. Vzz is the tensor's principal value of largest size. A coupling is the size of eQVzz/h, for the isotope's tabulated quadrupole moment Q (Stone, IAEA, INDC(NDS)-0833, 2021, and for Bi arXiv:2503.19488). A site's number counts its element's sites in the structure's order. The gradients are calculated with harder PAW data than usual, which can change the gradients at elements other than Bi by about a tenth.", "Spin–orbit coupling is left out, which can move the gradients at and beside Bi. In our tests it moved some heavy elements' by next to nothing, and Bi's in Bi₂Se₃ by over half.", "The remaining notes are on the crystal's structure and ground state.", "r²SCAN+rVV10 puts Cu's and Ag's filled d levels too high, so such a compound's gap is typically 0.6 to 1.1 eV too narrow, and can close.", "With spin–orbit coupling a gap in r²SCAN+rVV10 is usually too narrow, so it needn't be nearer the real one than the gap without."], "structure": {"cell": {"a": 8.025, "b": 4.105, "c": 11.145, "beta": 104.13}, "sites": [["Ag", "2e", 0.0488, 0.25, 0.4136], ["Bi", "2e", 0.1912, 0.25, 0.9329], ["Bi", "2e", 0.5334, 0.25, 0.3425], ["Se", "2e", 0.0458, 0.25, 0.151], ["Se", "2e", 0.2024, 0.25, 0.6649], ["Se", "2e", 0.69, 0.25, 0.5884], ["Cl", "2e", 0.5948, 0.25, 0.9021]], "relaxed_in": "r²SCAN+rVV10", "starting_structure": "a measured one from the Crystallography Open Database"}, "values": {"sites": {"Ag": {"Vzz_1e21_V_per_m2": -1.91, "asymmetry": 0.76}, "Bi1": {"Vzz_1e21_V_per_m2": -6.88, "asymmetry": 0.53, "Vzz_axis": "at 67° to its shortest bond (to Se)", "isotope": "209Bi", "quadrupole_coupling_size_MHz": 70.2, "highest_NQR_line_MHz": 11.4}, "Bi2": {"Vzz_1e21_V_per_m2": -18.4, "asymmetry": 0.27, "Vzz_axis": "towards a neighbouring Se", "isotope": "209Bi", "quadrupole_coupling_size_MHz": 187, "highest_NQR_line_MHz": 31.1}, "Se1": {"Vzz_1e21_V_per_m2": -5.81, "asymmetry": 0.78}, "Se2": {"Vzz_1e21_V_per_m2": 1.84, "asymmetry": 0.35}, "Se3": {"Vzz_1e21_V_per_m2": 9.73, "asymmetry": 0.17}, "Cl": {"Vzz_1e21_V_per_m2": -5.38, "asymmetry": 0.47, "isotope": "35Cl", "quadrupole_coupling_size_MHz": 10.6, "highest_NQR_line_MHz": 5.5}}}, "ground_state": {"method": "r²SCAN+rVV10", "program": "dft", "energy_above_hull_meV_per_atom": 0, "magnetic_order": "none"}, "notes_on_the_results": {"notes": ["By Löwdin's projections, Bi1's p orbital along the axis of Vzz holds 0.77 electrons, and the two across it 0.72 each on average; Bi2's p orbital along the axis of Vzz holds 0.79 electrons, and the two across it 0.76 each on average. These counts move charge from anions to cations, so they compare only between sites with like neighbours, and to about 0.03 electron. In our tests an imbalance of under 0.2 electron followed the gradient poorly."]}, "run_times": {"this_property": ["r²SCAN+rVV10 single point with electric field gradients (14 atoms, 120 k-points, 800 eV cutoff): 38 s on 16 vCPUs (AMD EPYC).", "r²SCAN+rVV10 single point (14 atoms, 120 k-points): 16 s on 16 vCPUs (AMD EPYC).", "Together these used 14 vCPU-minutes."]}}